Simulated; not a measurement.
{"formula": "LaFeZnAl2", "space_group": "P4/mmm", "property": "magnetic ground state among collinear orders", "method": {"name": "r²SCAN", "program": "dft", "known_error": "On metals of V to Ni other than oxides and halides in our tests, it told rightly whether a magnet has a net moment or is an antiferromagnet in 82 of 96, made strong magnets' net moments 14% too large on average, and gave moments to 13 of 22 that have no magnetic order. Its competing phases and elements may have used any of our builds. Put on one zero, their energies agreed within 0.13 meV per atom in nine of ten, but about one magnetic run in fifty ended in another state."}, "notes": ["The moments are spins alone, and a site's is that within a sphere whose radius is about 0.4 of its atom's shortest bond.", "r²SCAN puts the magnetic metals Cr, Fe and Co too low in energy beside many of their compounds, so one that has been made can seem unstable, most of all where that element is among its competing phases.", "Plain r²SCAN's moments in the antiferromagnetic metals that we tested were about right where the measured ones are large, but 1 to 2 μB too high where those are about 2 μB or less. Plain r²SCAN also gives moments, small or large, to many metals that have no magnetic order."], "caution": "Some of these results are doubtful; see the notes after them.", "values": {"magnetic_order": "antiferromagnetic", "kind_of_order_is_decided_in_this_method": true, "net_moment_μB_per_formula_unit": 0.0, "site_moments_μB": {"Fe": [1.78, -1.78]}, "list_of_orders": [{"order": "the ground state's order (spins opposed in all of the Fe–Fe pairs at 4.55 Å and all at 4.69 Å)", "energy_meV_per_magnetic_atom": -140}, {"order": "spins opposed in half of the Fe–Fe pairs at 4.55 Å and all at 4.69 Å", "energy_meV_per_magnetic_atom": -58}, {"order": "spins opposed in all of the Fe–Fe pairs at 4.55 Å and none at 4.69 Å (1.4 μB on Fe)", "energy_meV_per_magnetic_atom": -29}, {"order": "spins opposed in none of the Fe–Fe pairs at 4.55 Å and all at 4.69 Å (1.4 μB on Fe)", "energy_meV_per_magnetic_atom": -26}, {"order": "parallel spins (1.1 μB on Fe)", "energy_meV_per_magnetic_atom": 0}]}, "structure": {"cell": {"a": 4.593, "c": 4.697}, "sites": [["La", "1a", 0, 0, 0], ["Fe", "1d", 0.5, 0.5, 0.5], ["Zn", "1c", 0.5, 0.5, 0], ["Al", "2e", 0, 0.5, 0.5]], "relaxed_in": "r²SCAN", "starting_structure": "a calculated one from the Alexandria database"}, "ground_state": {"method": "r²SCAN", "program": "dft", "energy_above_hull_meV_per_atom": 160}, "notes_on_the_results": {"notes": ["By their coarse meshes of k-points, the list's energies can be several meV off.", "Spins are opposed in all of the Fe–Fe pairs at 4.59 Å and in all at 4.70 Å. The spins form alternating (111) layers, 2.7 Å apart.", "This is the lowest state found from 12 collinear starts. The list's distances and energies, per Fe, are from rougher runs with fewer k-points, on the structure relaxed from parallel spins. With the two compared states relaxed and with the full k-points, this state lies 150 meV per Fe below parallel spins. The list leaves out further states, from +3.1 up."]}}